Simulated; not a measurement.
{"formula": "HoScO2Se", "space_group": "P2_1/m", "property": "effective masses", "method": {"name": "r²SCAN without spin–orbit coupling or phonons, as the bare bands' conductivity masses, averaged over each edge's carriers at 300 K", "program": "Our DFT code and BoltzTraP2 26.3.1", "known_error": "We have no test with 4f electrons in the core, and in our tests against HSE06 with spin–orbit coupling, r²SCAN's mean masses were 8% off for the electrons of 12 semiconductors and 13% off for the holes of nine, which were mostly too light."}, "notes": ["A carrier's mass is the harmonic mean over directions.", "The distance to the next band is the least at one k-point, among the states within 0.1 eV of the edge.", "Real 4f levels, which are left out, can lie within the gap, and then take the place of a band edge.", "Coordinates of k are in the reciprocal axes of the conventional cell.", "The remaining notes are on the crystal's structure and ground state.", "Ho is calculated as trivalent, with its 4f electrons held in the core, so their moment and levels are left out. Its PAW file is pslibrary's, regenerated with an added f projector that was set by agreement with VASP.", "The gap in r²SCAN is usually too narrow, but the 4f levels that are left out, above all Pr's and Tb's, can really lie inside a wide gap, and make the real one narrower still."], "values": {"electron_mass_mₑ": 0.8, "electron_masses_by_direction_mₑ": {"at 10° from c": 0.59, "at 10° from the normal to the bc plane": 0.95, "along b": 1.0}, "electron_density_of_states_mass_mₑ": 1.3, "effective_density_of_conduction_states_at_300_K_per_cm3": 3.8e+19, "conduction_bottom_at": "near k = (0.5, 0.45, −0.5)", "distance_to_the_next_conduction_band_eV": 0.0, "hole_mass_mₑ": 0.76, "hole_masses_by_direction_mₑ": {"along b": 0.3, "at 18° from the normal to the ab plane": 1.9, "at 18° from a": 12}, "hole_density_of_states_mass_mₑ": 2.0, "effective_density_of_valence_states_at_300_K_per_cm3": 7e+19, "valence_top_at": "Γ", "distance_to_the_next_valence_band_eV": 0.28}, "structure": {"cell": {"a": 6.332, "b": 3.913, "c": 7.283, "beta": 110.17}, "sites": [["Ho", "2e", 0.1867, 0.25, 0.4325], ["Sc", "2e", 0.1584, 0.25, 0.9253], ["O", "2e", 0.9719, 0.25, 0.1062], ["O", "2e", 0.9852, 0.25, 0.6317], ["Se", "2e", 0.5348, 0.25, 0.2554]], "relaxed_in": "r²SCAN", "starting_structure": "a calculated one from the Alexandria database"}, "ground_state": {"method": "r²SCAN", "program": "our DFT code", "energy_above_hull_meV_per_atom": 0, "magnetic_order_without_4f_moments": "none"}, "run_times": {"this_property": ["Our DFT code, r²SCAN single point with band energies, 2 runs (10 atoms, 54 k-points): 7 s (bands at 1 k-point) and 14 s (bands at 98 k-points) on 4 vCPUs (Intel Xeon).", "Our DFT code, r²SCAN single point with band energies, 4 runs (10 atoms, 54 k-points): from 7 s (bands at 249 k-points) to 9 s (bands at 320 k-points) on 16 vCPUs (Intel Xeon), summing to 32 s.", "BoltzTraP2, band interpolation and Boltzmann transport (10 atoms, 4 bands, 594 irreducible k-points): 10 s on 4 vCPUs (AMD EPYC).", "Together these used 11 vCPU-minutes."]}}